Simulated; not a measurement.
{"material": "ZrO2 with La on 6.25% of the cation sites and compensating vacancies on 1.56% of the O sites, as a (111) film at -2% biaxial strain", "series": ["Fluorite oxides with 2 La on cation sites and 1 anion vacancy, in a cell of 32 formula units, as a (111) film at -2% strain: the host changes", "ZrO2 with 2 X on cation sites and 1 anion vacancy, in a cell of 32 formula units, as a (111) film at -2% strain: the element X changes", "ZrO2 with 2 La on cation sites and 1 anion vacancy, in a cell of 32 formula units, as a (111) film: the strain changes", "ZrO2 with 2n La on cation sites and n anion vacancies, in a cell of 32 formula units, as a (111) film at -2% strain: the number n changes"], "method": "Plane-wave PAW DFT in our DFT code, with static nuclei, in a neutral periodic cell of 32 formula units, Zr30La2O63. Structures were searched with the learned potential PET-MAD, which also proposed the steps, and relaxed on r²SCAN+rVV10's forces at the k-point (¼, ¼, ¼). Values in r²SCAN, PBEsol and LDA are each relaxed again in that functional, on its own lattice, and HSE06's are single points on the r²SCAN+rVV10 structures. Energies, gaps and charges are taken on four k-points that include Γ, after a search for lower electronic states, which also tries spin in the main method, and in the others if the gap is narrow. A gap is between the last filled and the first empty level there, a defect's included. The smooth cutoff is centred at 570 eV, or 510 eV in HSE06. The film is a bulk cell with no surfaces, whose plane is held at this strain from the same composition's stress-free polar phase (positive is tensile). It can stretch and shear out of that plane. The polar phase's long axis is a, its polar and spacer layers alternate along b, and its polar axis is c. Space groups are those of the pure oxides. The starting state was tested for a plateau by relaxing its atoms further, towards 0.001 eV/Å, and then its cell if they moved, and any fall of over 0.5 meV per formula unit was kept. The reversed states and any minimum on a route weren't tested so. The cations are in one fixed quasi-random arrangement. Coordinations are Hoppe's effective ones, with their weighted bond lengths. The dopants' and vacancies' sites aren't searched again in the reversed state, so it can differ in energy. Uniform reversal is a climbing elastic band on which the rows of anions along c are held in step, as is the ions' net shift along a and b. The atoms are otherwise free. A barrier is its top over the starting state. That top wasn't tested for a second unstable direction, so a lower way may lie beside it. The polarisation is half the charge that a reversal moves along c, by Berry phases. Those phases, and the images' and the reversed state's energies, are at (¼, ¼, ¼). The steepest slope is the field along c at which the band's own path would run downhill throughout. Nothing is relaxed in a field, so it only estimates the intrinsic coercive field. Real films switch by nuclei and moving walls, at lower fields. The free path holds no atoms, and its barrier depends on the cell's size. It was searched with PET-MAD, on which its way between the saddles rests. The other methods have only the saddle that is highest in the main one.", "known_errors": ["The checks against measurements give mean differences, for r²SCAN+rVV10 unless another method is named. Our marks were set beforehand. A value's is in brackets, and changes between compositions or stresses have to be within 50% of their size, with 80% going the right way.", "The polarisation by the tetragonal route, against spontaneous ones inferred from Y-doped HfO2 films: 12% off on 3 values (mark 20%). This met our marks.", "That polarisation, against √3 times the remanent one of (111) HfO2 films with Ce, Y or Zr: 2.1 times as large on 5 values (mark 20%); the changes are 46% off; 2 of 2 go the right way. This missed our marks. A remanent value counts only the part of a film that is polar and switches.", "The steepest slope of a uniform reversal's energy against its polarisation, on the route where it's least, against the coercive fields along c of (111) HfO2 films with Ce, Y or Zr: 7.7 times as large on 5 values (mark 50%). This missed our marks. Films switch by nuclei and moving walls.", "Barriers have no measured values. Other dopants weren't checked, nor the effects of vacancies or strain.", "VASP's r²SCAN+rVV10 differs by 4% on 22 barriers (of 74 meV per formula unit on average).", "In undoped crystals, on 24 barriers (of 106 meV per formula unit on average), the differences from the RPA are 5% for r²SCAN+rVV10, 7% for r²SCAN, 5% for PBEsol, 9% for LDA and 12% for HSE06.", "The free path is searched twice, the second time harder, and the lower sound one is kept. ", "Our DFT code warns that the Berry phases' mesh is coarse, but 2×2×4 k-points changed 15 polarisations by 0.3% at most.", "Another quasi-random arrangement of the dopants changed 48 uniform barriers by 11% on average, and 37 meV per formula unit at most."], "doubts": ["Some of these results are doubtful; see the notes after them."], "starting_state": {"r²SCAN+rVV10": {"a_b_c_A": [5.254, 5.062, 5.116], "angles_deg": [88.1, 88.4, 88.5], "volume_per_cation_site_A3": 33.97, "by_element": {"La": {"coordination": 6.9, "bond_A": 2.403, "bader_charge_e": 2.14}, "Zr": {"coordination": 6.6, "bond_A": 2.13, "bader_charge_e": 2.68}, "O": {"coordination": 3.3, "bond_A": 2.135, "bader_charge_e": -1.34}}, "mean_anion_shifts_from_fluorite_A": {"tetragonal_along_a": 0.352, "polar_along_c": 0.273, "antipolar_along_c": 0.265}, "mean_stress_in_the_plane_GPa": -7.0}, "gap_eV": {"r²SCAN+rVV10": 3.98, "HSE06": 5.07}}, "uniform_reversal": {"by the tetragonal structure": {"motion": "The threefold oxygens go back through their fluorite sites, and the same layers end polar.", "no_band_to_a_reversed_state": "In r²SCAN+rVV10 the reversed state relaxed to a structure nearer to the tetragonal phase. It ended 0.31 Å rms from the pure tetragonal phase, with 3 atoms over 0.7 Å from its sites, and 19% of the way to the antipolar phase.", "HSE06_along_the_band": {"about": "The r²SCAN+rVV10 top is image 3, where the start is 0. HSE06 was run on each inner image whose r²SCAN+rVV10 energy over the start is positive and exceeds 80% of HSE06's at that top, and its highest counts as its top. Its own path wasn't relaxed.", "energy_by_image_meV_per_formula_unit": {"2": 2.7, "3": 4.8, "4": 5.0}}, "r²SCAN+rVV10": {"tetragonal_minimum": "a distorted one, in which only 69% of the Hf and Zr that could have eight bonds keep them", "anions'_mean_travel_against_the_cations_A": 0.221, "effective_charge_of_an_anion_over_that_travel_e": -1.95, "images": {"charge_switched_uC_per_cm2": [0.0, 5.8, 12.0, 18.1, 26.2, 33.5, 40.0], "energy_meV_per_formula_unit": [0.0, 2.5, 6.5, 7.8, 6.1, 1.6, -1.3], "largest_force_left_eV_per_A": 0.03}}, "top": {"r²SCAN+rVV10": {"a_b_c_A": [5.257, 5.088, 5.129], "angles_deg": [87.7, 88.2, 88.2], "volume_per_cation_site_A3": 34.24, "by_element": {"La": {"coordination": 7.5, "bond_A": 2.42, "bader_charge_e": 2.15}, "Zr": {"coordination": 6.5, "bond_A": 2.132, "bader_charge_e": 2.68}, "O": {"coordination": 3.3, "bond_A": 2.139, "bader_charge_e": -1.35}}, "mean_anion_shifts_from_fluorite_A": {"tetragonal_along_a": 0.313, "polar_along_c": 0.171, "antipolar_along_c": 0.159}, "mean_stress_in_the_plane_GPa": -5.0}, "gap_eV": {"r²SCAN+rVV10": 4.21, "HSE06": 5.32}}}, "with the layers changing roles": {"motion": "The spacer layers turn polar as the polar ones turn into spacers. Halfway is the Pbcn structure, or the tetragonal one where the antipolar shift vanishes.", "barrier_meV_per_formula_unit": {"r²SCAN+rVV10": 40.3, "r²SCAN": 34.7, "PBEsol": 31.9, "HSE06": 37.8}, "polarisation_uC_per_cm2": {"r²SCAN+rVV10": 50.0, "r²SCAN": 43.3, "PBEsol": 45.0}, "steepest_slope_as_a_field_there_and_back_MV_per_cm": {"r²SCAN+rVV10": [5.9, 2.8], "r²SCAN": [4.6, 2.0], "PBEsol": [4.3, 1.6]}, "reversed_state's_energy_meV_per_formula_unit": {"r²SCAN+rVV10": 32.5, "r²SCAN": 30.7, "PBEsol": 29.0}, "antipolar_shift_near_halfway_A": {"r²SCAN+rVV10": 0.03, "r²SCAN": 0.04, "PBEsol": 0.03}, "r²SCAN+rVV10": {"polarisation_normal_to_the_film_uC_per_cm2": 29.8, "anions'_mean_travel_against_the_cations_A": 0.545, "effective_charge_of_an_anion_over_that_travel_e": -1.97, "images": {"charge_switched_uC_per_cm2": [0.0, 8.9, 18.2, 25.6, 31.7, 38.1, 44.1, 47.5, 56.7, 68.2, 79.8, 90.0, 99.9], "energy_meV_per_formula_unit": [0.0, 5.8, 11.8, 13.1, 11.8, 9.6, 9.6, 13.6, 19.8, 33.8, 40.3, 36.8, 32.5], "largest_force_left_eV_per_A": 0.04}}, "top": {"r²SCAN+rVV10": {"a_b_c_A": [5.25, 5.09, 5.104], "angles_deg": [88.0, 88.5, 88.2], "volume_per_cation_site_A3": 34.04, "by_element": {"La": {"coordination": 7.0, "bond_A": 2.379, "bader_charge_e": 2.13}, "Zr": {"coordination": 6.4, "bond_A": 2.129, "bader_charge_e": 2.68}, "O": {"coordination": 3.3, "bond_A": 2.137, "bader_charge_e": -1.35}}, "mean_anion_shifts_from_fluorite_A": {"tetragonal_along_a": 0.296, "polar_along_c": -0.156, "antipolar_along_c": 0.153}, "mean_stress_in_the_plane_GPa": -6.9}, "gap_eV": {"r²SCAN+rVV10": 3.91, "HSE06": 4.99}}}, "across the cation planes": {"motion": "The threefold oxygens go on through a plane of cations, by the Pbcm structure. That moves charge the opposite way to the other two routes.", "barrier_meV_per_formula_unit": {"r²SCAN+rVV10": 112.1, "r²SCAN": 125.5, "PBEsol": 117.3, "LDA": 113.6, "HSE06": 144.6}, "polarisation_uC_per_cm2": {"r²SCAN+rVV10": 63.9, "r²SCAN": 65.6, "PBEsol": 64.9, "LDA": 65.4}, "steepest_slope_as_a_field_there_and_back_MV_per_cm": {"r²SCAN+rVV10": [12.8, 12.7], "r²SCAN": [13.6, 13.5], "PBEsol": [13.2, 13.2], "LDA": [13.3, 13.2]}, "reversed_state's_energy_meV_per_formula_unit": {"r²SCAN+rVV10": 10.2, "r²SCAN": 12.6, "PBEsol": 11.2, "LDA": 9.4}, "r²SCAN+rVV10": {"polarisation_normal_to_the_film_uC_per_cm2": 38.2, "anions'_mean_travel_against_the_cations_A": 0.681, "effective_charge_of_an_anion_over_that_travel_e": -2.02, "images": {"charge_switched_uC_per_cm2": [0.0, 5.7, 15.4, 28.2, 46.3, 66.6, 82.0, 96.0, 108.9, 119.9, 127.9], "energy_meV_per_formula_unit": [0.0, 2.6, 20.5, 54.5, 93.1, 112.3, 101.4, 74.6, 41.0, 16.7, 10.2], "largest_force_left_eV_per_A": 0.05}}, "top": {"r²SCAN+rVV10": {"a_b_c_A": [5.279, 5.01, 5.038], "angles_deg": [89.6, 88.9, 88.8], "volume_per_cation_site_A3": 33.3, "by_element": {"La": {"coordination": 6.6, "bond_A": 2.403, "bader_charge_e": 2.13}, "Zr": {"coordination": 6.1, "bond_A": 2.119, "bader_charge_e": 2.67}, "O": {"coordination": 3.0, "bond_A": 2.115, "bader_charge_e": -1.34}}, "mean_anion_shifts_from_fluorite_A": {"tetragonal_along_a": 0.36, "polar_along_c": 0.62, "antipolar_along_c": 0.621}, "mean_stress_in_the_plane_GPa": -5.4}, "gap_eV": {"r²SCAN+rVV10": 3.73, "HSE06": 4.79}}}}, "easiest_uniform_route": {"r²SCAN+rVV10": "with the layers changing roles", "r²SCAN": "with the layers changing roles", "PBEsol": "with the layers changing roles", "HSE06": "with the layers changing roles"}, "lowest_free_path_found": {"search": "PET-MAD relaxed 8 paths, towards 2 reversed states. The one that was kept, by its r²SCAN+rVV10 top, began as the route across the cation planes, taken by single rows of oxygen. It has 8 high summits in PET-MAD, of which r²SCAN+rVV10 refined 2.", "barrier_meV_per_formula_unit": {"r²SCAN+rVV10": 28.6, "r²SCAN": 29.4, "PBEsol": 26.1, "LDA": 28.9, "HSE06": 33.0}, "PET-MAD": {"deepest_well_on_the_way_under_both_polar_states_meV_per_formula_unit": 5}, "r²SCAN+rVV10": {"barrier_eV_per_cell": 0.92, "barrier_over_the_lowest_uniform_one": 0.71, "rows_of_oxygen_at_the_top": {"under a fifth of the way": 4, "on their way": 4, "over four fifths of the way": 0}}, "top": {"r²SCAN+rVV10": {"a_b_c_A": [5.224, 5.088, 5.158], "angles_deg": [87.4, 88.2, 88.5], "volume_per_cation_site_A3": 34.21, "by_element": {"La": {"coordination": 6.7, "bond_A": 2.403, "bader_charge_e": 2.14}, "Zr": {"coordination": 6.5, "bond_A": 2.134, "bader_charge_e": 2.67}, "O": {"coordination": 3.3, "bond_A": 2.136, "bader_charge_e": -1.34}}, "mean_anion_shifts_from_fluorite_A": {"tetragonal_along_a": 0.347, "polar_along_c": 0.436, "antipolar_along_c": 0.439}, "mean_stress_in_the_plane_GPa": -4.1}, "gap_eV": {"r²SCAN+rVV10": 3.81, "HSE06": 4.88}}}, "changes": {"from": "ZrO2 with La on 6.25% of the cation sites and compensating vacancies on 1.56% of the O sites, as a (111) film at 0% biaxial strain", "the barrier to uniform reversal with the layers changing roles, in meV per formula unit": {"r²SCAN+rVV10": 3.7, "r²SCAN": 0.5, "PBEsol": -1.6, "HSE06": 3.8, "methods_agree_on_the_sign": "too close to tell among these, but there is no value in LDA", "note": "The other case's record lists a doubt on this."}, "the barrier to uniform reversal across the cation planes, in meV per formula unit": {"r²SCAN+rVV10": -12.4, "r²SCAN": -9.5, "PBEsol": -9.5, "LDA": -12.3, "HSE06": -7.9, "methods_agree_on_the_sign": "yes"}, "the barrier on the lowest free path found, in meV per formula unit": {"r²SCAN+rVV10": -0.9, "r²SCAN": 1.5, "PBEsol": -0.4, "LDA": 5.2, "HSE06": 7.3, "methods_agree_on_the_sign": "too close to tell", "note": "The two paths lead to different reversed states, by different routes, which the methods can rank differently."}, "the polarisation that reverses across the cation planes, in μC/cm²": {"r²SCAN+rVV10": -1.4, "r²SCAN": -1.2, "PBEsol": -0.8, "LDA": -0.3, "methods_agree_on_the_sign": "too close to tell"}}, "r²SCAN+rVV10_structure_at_the_top_with_the_layers_changing_roles": {"cell_A": [[10.496, 0.208, 0.153], [0.108, 10.177, 0.153], [0.108, 0.208, 10.205]], "fractional_positions": {"La": "0.9995 0.9976 0.0267; 0.2467 0.4975 0.2676", "Zr": "0.0086 0.9969 0.5255; 0.9820 0.2605 0.2812; 0.9904 0.2625 0.7776; 0.0033 0.5004 0.0231; 0.0153 0.4897 0.5291; 0.9832 0.7545 0.2787; 0.9880 0.7551 0.7708; 0.2386 0.9974 0.2868; 0.2411 0.9939 0.7728; 0.2416 0.2332 0.0027; 0.2676 0.2591 0.5317; 0.2416 0.5031 0.7820; 0.2608 0.7640 0.0338; 0.2648 0.7590 0.5317; 0.5026 0.0074 0.0281; 0.5135 0.9940 0.5344; 0.4980 0.2432 0.2793; 0.4923 0.2612 0.7823; 0.5090 0.5147 0.0115; 0.5113 0.4939 0.5294; 0.4906 0.7630 0.2805; 0.4869 0.7618 0.7783; 0.7428 0.0048 0.2812; 0.7427 0.9978 0.7819; 0.7535 0.2586 0.0288; 0.7641 0.2600 0.5350; 0.7343 0.5034 0.2806; 0.7475 0.5032 0.7766; 0.7550 0.7589 0.0296; 0.7634 0.7593 0.5300", "O": "0.1677 0.1042 0.1271; 0.0723 0.1007 0.3610; 0.1753 0.1002 0.6082; 0.1113 0.1291 0.8688; 0.0985 0.3580 0.1440; 0.1318 0.3511 0.4106; 0.1172 0.3643 0.6560; 0.1377 0.3727 0.8986; 0.1599 0.6037 0.0900; 0.0751 0.6080 0.3758; 0.1709 0.6062 0.6198; 0.0767 0.6024 0.8580; 0.1192 0.8482 0.1628; 0.1421 0.8674 0.4094; 0.1094 0.8685 0.6531; 0.1447 0.8588 0.8922; 0.4047 0.1775 0.1178; 0.3296 0.1502 0.3698; 0.4247 0.1487 0.6272; 0.3499 0.1316 0.8716; 0.4018 0.3798 0.4023; 0.3627 0.3910 0.6558; 0.3853 0.3835 0.9186; 0.4081 0.6427 0.1296; 0.3337 0.6640 0.3767; 0.4222 0.6469 0.6272; 0.3417 0.6407 0.8787; 0.3593 0.8986 0.1508; 0.3955 0.8974 0.4034; 0.3633 0.8885 0.6513; 0.3894 0.8872 0.9033; 0.6448 0.1256 0.1374; 0.5844 0.1016 0.3794; 0.6717 0.1048 0.6231; 0.5960 0.1228 0.8824; 0.5746 0.3837 0.1507; 0.6459 0.3607 0.3982; 0.6125 0.3623 0.6507; 0.6389 0.3782 0.8981; 0.6566 0.6173 0.1242; 0.5747 0.6050 0.3722; 0.6707 0.6024 0.6163; 0.5950 0.6228 0.8710; 0.6018 0.8790 0.1517; 0.6421 0.8640 0.4024; 0.6141 0.8634 0.6564; 0.6331 0.8777 0.9062; 0.8873 0.1516 0.1437; 0.8288 0.1455 0.3853; 0.9250 0.1510 0.6262; 0.8408 0.1413 0.8794; 0.8407 0.3940 0.1475; 0.8887 0.3946 0.4026; 0.8644 0.3903 0.6529; 0.8891 0.3828 0.9027; 0.9136 0.6486 0.1223; 0.8206 0.6522 0.3675; 0.9179 0.6466 0.6195; 0.8345 0.6379 0.8782; 0.8432 0.8796 0.1581; 0.8923 0.8892 0.4010; 0.8590 0.8926 0.6462; 0.8783 0.8749 0.8908"}}, "notes_on_the_results": {"doubts": ["In LDA, the reversed state of the route with the layers changing roles relaxed to a structure nearer to the tetragonal phase. It ended 0.21 Å rms from the pure tetragonal phase, with 1 atom over 0.7 Å from its sites, and 12% of the way to the polar phase."]}, "run_times": ["tighter r²SCAN+rVV10 relaxations of the phases in our DFT code, 5 runs (95 atoms): 63 to 85 s each on 8 vCPUs (AMD EPYC, AMD EPYC 9755, Intel Xeon 6975P-C).", "one route's r²SCAN+rVV10 relaxations and elastic bands in our DFT code, with starts and steps from PET-MAD, 3 runs (95 atoms): 721 to 1,042 s each on 8 vCPUs (AMD EPYC 9755).", "a search for paths with PET-MAD, and its r²SCAN+rVV10 saddles in our DFT code, 2 runs (95 atoms): 777 to 1,004 s each on 16 vCPUs (Intel Xeon 6975P-C).", "r²SCAN+rVV10 single points in our DFT code, with a search for lower electronic states and Bader charges (95 atoms): 1,604 s on 8 vCPUs (Intel Xeon 6975P-C).", "the phases, bands and saddle relaxed again in r²SCAN, in our DFT code, with steps from PET-MAD (95 atoms): 2,910 s on 8 vCPUs (Intel Xeon Platinum 8488C).", "tighter r²SCAN relaxations of the phases in our DFT code (95 atoms): 695 s on 8 vCPUs (Intel Xeon Platinum 8488C).", "r²SCAN single points in our DFT code, with a search for lower electronic states (95 atoms): 1,178 s on 8 vCPUs (Intel Xeon Platinum 8488C).", "the phases, bands and saddle relaxed again in PBEsol, in our DFT code, with steps from PET-MAD (95 atoms): 1,473 s on 8 vCPUs (Intel Xeon Platinum 8488C).", "tighter PBEsol relaxations of the phases in our DFT code (95 atoms): 156 s on 8 vCPUs (AMD EPYC 9755).", "PBEsol single points in our DFT code, with a search for lower electronic states (95 atoms): 157 s on 8 vCPUs (AMD EPYC 9755).", "the phases, bands and saddle relaxed again in LDA, in our DFT code, with steps from PET-MAD (95 atoms): 950 s on 8 vCPUs (AMD EPYC 9755).", "tighter LDA relaxations of the phases in our DFT code (95 atoms): 168 s on 8 vCPUs (AMD EPYC 9755).", "LDA single points in our DFT code, with a search for lower electronic states (95 atoms): 122 s on 8 vCPUs (AMD EPYC 9755).", "HSE06 single points in our DFT code, with a search for lower electronic states, 2 runs (95 atoms): 27 to 56 s each on one H100.", "r²SCAN+rVV10 single points in our DFT code, with a search for lower electronic states and Berry phases (95 atoms): 1,379 s on 8 vCPUs (AMD EPYC 9755).", "r²SCAN single points in our DFT code, with a search for lower electronic states and Berry phases (95 atoms): 1,108 s on 8 vCPUs (AMD EPYC 9755).", "PBEsol single points in our DFT code, with a search for lower electronic states and Berry phases (95 atoms): 354 s on 8 vCPUs (AMD EPYC 9755).", "LDA single points in our DFT code, with a search for lower electronic states and Berry phases (95 atoms): 136 s on 8 vCPUs (AMD EPYC 9755)."]}